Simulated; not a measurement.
{"formula": "Y2C", "space_group": "R-3m", "property": "phonon-limited electrical resistivity", "method": {"name": "An attempt at harmonic phonons and their coupling to the electrons by linear response in r²SCAN, without spin–orbit coupling, and then at the Boltzmann equation, whose result our own script scales to the converged plasma energy", "program": "dft", "known_error": "In our tests it gave 0.35 to 1.6 times the measured resistivities of 37 compounds, and typically 0.85 times."}, "notes": ["The second relaxation and the linear response have no dispersion forces."], "caution": "Some of these results are doubtful; see the notes after them.", "structure": {"cell": {"a": 3.609, "c": 18.311}, "sites": [["Y", "6c", 0, 0, 0.2601], ["C", "3a", 0, 0, 0]], "relaxed_in": "r²SCAN+rVV10", "starting_structure": "a measured one from the Crystallography Open Database"}, "values": {"resistivity_300K_microohm_cm": null}, "ground_state": {"method": "r²SCAN+rVV10", "program": "dft", "energy_above_hull_meV_per_atom": 0, "magnetic_order": "ferromagnetic"}, "notes_on_the_results": {"notes": ["No value is given. The ground state has moments, which a run in PBEsol didn't keep, and this calculation is of the crystal without them.", "The run's numbers follow all the same. They may be far off.", "The DFT code relaxed the crystal again in r²SCAN, where its volume is 0.9% larger. Linear response gave its harmonic phonons and their coupling to the electrons, on a mesh that stands for a supercell 12 Å wide. The electrons' smearing of 0.4 eV, with which the phonons were calculated, can hide a weak charge-density wave. For the sums over the Fermi surface, the phonons and their coupling were interpolated onto a much denser mesh.", "By the Boltzmann equation, phonons give a perfect crystal 59.1 μΩ cm at 300 K, as the inverse of its mean conductivity. It is 45.0 in the plane of a and b, and 159 along c.", "Carriers, in r²SCAN: a plasma energy of 2.31 eV, 0.99 states per eV per atom at the Fermi level, and a root mean square speed of 0.22 × 10⁶ m/s. The plasma energy is a root mean square over directions. It is 2.65 in the plane of a and b, and 1.41 along c. The density of states is averaged over much less than 0.1 eV, and a mean over that range differs from it.", "Scattering: λ = 0.27, and λ_tr = 0.30 with each collision counted by how much it turns the current. Half of λ_tr comes from phonons under 17.1 meV. The lifetime, by Drude's formula, is 15.5 fs.", "In μΩ cm, the resistivity is 1207 λ_tr over the square of the plasma energy in eV, times 0.92 for how fully 300 K excites the phonons, and times 0.96 for the rest: the current favours the states that scatter least, and the bands change within kT of the Fermi level. With only the temperature and the phonons' excitation changed, as in Ziman's formula, it rises by 0.387% per K at 300 K, and falls to 8.2 μΩ cm at 77 K, where that formula errs high. Half of the resistivity at 77 K comes from phonons under 15.2 meV.", "The mean free path, weighted by the current, is 4.05 nm. A square wire 8 nm wide along a, the best of three directions at right angles, would have 63.0 μΩ cm, if its walls scatter every electron diffusely. Wires in other directions may differ: in our two tests on cubic metals, they gave up to 7% more in NiAl, and about twice as much in ReO₃.", "By Drude's formula, the resistivity is scaled from the plasma energy on the Fermi surface's mesh to the converged one. The mean free path isn't scaled, and its change with the mesh isn't given. With an eighth of the points on the mesh for the Fermi surface, the resistivity comes out within 1%, and the wire's differs by 1%. The density of states on the mesh for the Fermi surface is 4% below the converged one, so λ is probably about as much too low. The figure that is given for the states at the Fermi level is the converged one, and not the mesh's. The phonons' own mesh wasn't refined. The phonons were calculated directly at none of the wavevectors that would double the primitive cell, so an instability there could be missed.", "The Fermi level lies on a narrow peak, where the density of states is 37% above its mean over about 0.2 eV either way. The smeared phonons don't feel that peak, and scattering would wash it out, so λ may be too high.", "The remaining notes are on the crystal's structure and ground state.", "Learned potentials relaxed some other structures of this formula and put them higher, and DFT didn't calculate them, so one may still be lower.", "DFT often gives a metal weak moments that the real one lacks, so this one's may not be real."]}, "run_times": {"this_property": ["r²SCAN single point (3 atoms, 196 k-points): 6 s on 4 vCPUs (AMD EPYC).", "r²SCAN relaxation (3 atoms, 500 k-points, 4 steps): 7 s on 4 vCPUs (AMD EPYC).", "r²SCAN relaxation (3 atoms, 2,916 k-points, 3 steps): 7 s on 16 vCPUs (AMD EPYC).", "r²SCAN DFPT electron–phonon coupling with its ground state, Boltzmann resistivity and Eliashberg equations (3 atoms, 675 k-points, 25-point q-mesh, 12,800-point fine k- and q-mesh): 12 min on 16 vCPUs (AMD EPYC).", "Together these used 3.3 vCPU-hours."]}}